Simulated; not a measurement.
{"film": "amorphous In–Ga–Zn oxide (In:Ga:Zn = 1:1:4)", "defect": "one added H", "method": "Plane-wave PAW DFT in VASP 6.6.1, with the potentials In_d, Ga_d_GW, Zn, O and H, at 450 eV, in a periodic amorphous cell of about 72 metal atoms, made self-consistent at the one k-point (¼, ¼, ¼). Each run begins with a rough one in PBEsol, which in a charged cell gives a BRMIX warning, as it starts from neutral atoms. Every run is a single point at a structure that r²SCAN relaxed in our DFT code, in a cell that a learned potential had quenched. A defect's structure is a minimum from a search about one site. It needn't be the lowest there, nor its charge the stable one. The cell has one defect for about 100 O, and a uniform background cancels any charge. Its O are matched to the perfect film's by the least movement, which also names any vacant site, and a distance from the defect is from the nearest of that site and its H. r²SCAN and LAK are meta-GGAs, and HSE06 is a screened hybrid. A quadrupole coupling, as NMR sees it, is C_Q = eQV_zz/h, where V_zz is the largest principal value in size of the electric field gradient at the nucleus, with the atoms at rest and no spin. η is that tensor's asymmetry, from 0 to 1, and near 1 the sign of C_Q means little. Q is 2.85783 for ²H, −25.58 for ¹⁷O, 772 for ¹¹⁵In, 107 for ⁷¹Ga and 122 for ⁶⁷Zn, in mb (Pyykkö, Mol. Phys. 116, 1328, 2018), the last good to 8%. The cores are frozen, so their polarisation is left out. The atoms described are any H, any hydroxyl's O, the nearest metal to any H on metal and, where electrons are trapped, the nearby metal or pair of metals whose spheres gain most s electrons in r²SCAN. Beside an H, those must also match the metals that hold the electrons in our DFT code. If that leaves no O or no metal, the most changed one is added, which is that within 4 Å whose 1s level the defect moves most, up or down. In, Ga and Zn count as bonded to O within 2.65, 2.35 and 2.5 Å, and to H within 2.45, 2.2 and 2.25, and H to O within 1.3.", "film's_making": "The film is modelled by 6 cubic, periodic and stoichiometric cells of 156 atoms, with no surface and no hydrogen of their own. A learned potential cooled each from a melt, at 10 K/ps from 1,900 to 700 K, at no pressure. 2 more of this film's cells were dropped for beginning to crystallise. r²SCAN relaxed the cells to zero pressure, though a cube keeps a shear stress of about 1 GPa, and aged them: it put a vacancy (neutral, and +2) or a proton at each O, or a hydride beside each metal atom, relaxed, undid that and relaxed again, and kept any form that was over 0.04 eV lower with no O–O or metal–metal bond. A wider search can still find lower ones. A sputtered or ALD film isn't made so, and its structure may differ.", "known_errors": "Against PySCF's r²SCAN with all electrons in 11 small molecules, the gradients at In, Ga and Zn were on average 10 to 12% too small with the usual potentials, and 2 to 4% with semicore ones, which free the next s and p shells. With either they were about 4% too small at O, and 3% too large at H. In four cells of amorphous InGaZnO₄, semicore potentials raised In's by 10%, Ga's by 9% and Zn's by 4%. No value here is corrected for that. In five defects' cells with the usual potentials, a cutoff of 600 eV or four k-points moved an element's in r²SCAN by under 1% on average. No larger cell was tried, and no second code has repeated a film.", "lab_check": "Against seven measured couplings of Zn, Ga and O in crystalline oxides and hydroxides, r²SCAN's median miss was 20%, which misses our bar of 15%, LAK's 20% and HSE06's 18%. r²SCAN's were 20 to 26% too small at three Ga, 43% at the one Zn, and up to 17% too large at three O. With semicore potentials, which we tried afterwards, its median miss was 18%. We found none at In or H, or in a film.", "series": "Quadrupole couplings: added H atoms in amorphous In–Ga–Zn oxide (In:Ga:Zn = 1:1:4)", "cell": {"name": "cell 3, site 83", "atoms_with_no_defect": "In12 Ga12 Zn48 O84", "side_Å": 12.46, "film's_density_g/cm³": 5.7}, "charge": "−1", "hydrogen_is": "H on metal", "atoms_within_4_Å_of_the_defect_or_described_below,_by_their_numbers_in_this_cell,_xyz_in_Å": "H 156: 0.00 0.00 0.00; Zn 53: 0.25 1.21 1.06; Zn 60: -1.79 -0.55 -0.63; Zn 67: 2.01 -1.27 0.64; Zn 34: 0.96 -0.03 -2.47; O 99: 2.20 -0.93 -1.30; O 126: -0.69 -1.31 -2.29; O 124: 1.88 0.19 1.98; O 123: -2.32 1.30 -0.76; O 119: -2.04 -1.46 1.18; O 79: -1.26 1.17 2.42; O 83: 0.53 1.87 -2.32; O 147: 0.90 -2.90 0.54; Zn 56: -0.51 -2.46 1.86; O 121: 0.34 3.11 1.05; Zn 66: -2.61 1.81 1.12; In 3: 0.35 -3.09 -1.50; Zn 45: -1.80 -0.55 3.04; In 2: -1.58 2.38 -2.32; O 104: -0.15 -1.46 3.65", "about_this_form": ["This form came from a search for H on metal, which usually isn't the lowest at this charge: in r²SCAN a hydroxyl beside a metal–metal bond is often lower."], "nuclei": [{"nucleus": "²H of atom 156", "is": "an H on metal", "neighbours_(and_how_many_O_each_metal_has)": "Zn at 1.63 Å (3 O), Zn at 1.98 Å (4 O); nearest O at 2.72 and 2.72 Å", "C_Q_MHz": {"r²SCAN": 0.053, "LAK": 0.055, "HSE06": 0.055}, "η": {"r²SCAN": 0.3, "LAK": 0.31, "HSE06": 0.31}}, {"nucleus": "¹⁷O of atom 123", "is": "the most changed O within 4 Å", "neighbours_(and_how_many_O_each_metal_has)": "Zn at 1.93 Å (4 O), Zn at 1.97 Å (4 O), In at 2.04 Å (5 O)", "from_the_defect_Å": 2.77, "in_the_perfect_film": "Zn at 1.96 Å (4 O), Zn at 2.04 Å (4 O), In at 2.12 Å (5 O), Zn at 2.19 Å (4 O)", "moved_from_there_Å": 0.93, "in_the_perfect_film_in_r²SCAN": {"C_Q_MHz": -2.84, "η": 0.46}, "C_Q_MHz": {"r²SCAN": 4.32, "LAK": 4.02, "HSE06": 4.48}, "η": {"r²SCAN": 0.94, "LAK": 0.94, "HSE06": 0.98}}, {"nucleus": "⁶⁷Zn of atom 53", "is": "the nearest metal to an H on metal", "neighbours": "O at 1.91, 2.03 and 2.13 Å; H at 1.63 Å; nearest metal Zn at 2.93 Å", "from_the_defect_Å": 1.63, "in_the_perfect_film": "O at 1.89, 2.01, 2.07 and 2.19 Å; nearest metal Zn at 2.79 Å", "moved_from_there_Å": 0.2, "in_the_perfect_film_in_r²SCAN": {"C_Q_MHz": -15.9, "η": 0.99}, "C_Q_MHz": {"r²SCAN": -26.2, "LAK": -26.8, "HSE06": -27.7}, "η": {"r²SCAN": 0.29, "LAK": 0.29, "HSE06": 0.28}}], "other_atoms_within_4_Å": {"columns": "the atom (and its neighbours), its distance from the defect in Å, C_Q in MHz in the perfect film in r²SCAN, the same here in r²SCAN, LAK and HSE06, and η here in r²SCAN", "rows": ["Zn 60 (4 O and 1 H, was 4 O) 1.98 13.4 -14.1 -14.2 -14.3 0.62", "Zn 67 (4 O) 2.46 12.2 13.3 13.6 13.7 0.78", "Zn 34 (4 O) 2.65 21.5 19.5 19.8 19.8 0.63", "O 99 (GaZn2) 2.72 3.52 -3.37 -3.15 3.62 0.99", "O 126 (InGaZn2) 2.72 -3.14 -3.05 -2.97 -3.11 0.46", "O 124 (In2Zn2) 2.73 1.64 -2.13 -2.03 -2.24 0.53", "O 119 (Zn5, was Zn4) 2.77 3.79 3.56 3.42 3.62 0.18", "O 79 (Zn4) 2.97 -1.38 -1.66 -1.55 -1.73 0.75", "O 83 (InGaZn) 3.02 4.84 5.00 4.63 5.25 0.81", "O 147 (In2Zn2) 3.08 -3.27 -3.34 -3.26 -3.46 0.76", "Zn 56 (4 O) 3.13 -19.1 -17.8 -18.0 -18.4 0.68", "O 121 (GaZn2) 3.31 4.30 4.35 3.99 4.58 0.71", "Zn 66 (4 O) 3.37 14.4 12.4 12.7 12.8 0.63", "In 3 (5 O) 3.45 -196 -196 -195 -207 0.60", "Zn 45 (4 O) 3.57 20.8 20.9 21.2 21.3 0.89", "In 2 (5 O) 3.69 -105 -208 -207 -221 0.38", "O 104 (InZn3) 3.93 2.16 2.17 2.00 2.29 0.88"]}, "run_times": ["r²SCAN ground state, with core levels and field gradients, in VASP, 2 runs (156 to 157 atoms): 456 to 556 s each on 16 vCPUs (AMD EPYC).", "LAK ground state, with core levels and field gradients, in VASP (157 atoms): 534 s on 16 vCPUs (Intel Xeon).", "HSE06 ground state, with core levels and field gradients, in VASP (157 atoms): 3,227 s on 16 vCPUs (AMD EPYC)."]}